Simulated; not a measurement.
{"formula": "TiVO4", "space_group": "Cmmm", "property": "Bader charges", "method": {"name": "r²SCAN+U (U = 1.4 eV on Ti and 1 eV on V), with Bader's analysis of the density", "program": "our DFT code", "known_error": "In our tests on over 100 crystals, our DFT code's and VASP's mean charges of an element differed by 0.01 e in the median, and by about 0.3 e at most, in perchlorates, where our DFT code's match a calculation with all the electrons."}, "notes": ["A Bader charge is not an oxidation state: in a salt it's usually smaller, and in an alloy it also counts how the atoms share the space.", "Our own script averages the atoms' charges, and gives any maximum of the density on a bond between two like atoms of a non-metal or metalloid to those atoms.", "The remaining notes are on the crystal's structure and ground state.", "r²SCAN+U can choose the wrong magnetic order, or give one to a crystal that really has none.", "A U can give moments to a compound with one d electron that really has none, as it does the metal SrVO₃, and VO₂, whose ions really pair."], "structure": {"cell": {"a": 6.364, "b": 6.409, "c": 2.981}, "sites": [["Ti", "2a", 0, 0, 0], ["V", "2c", 0.5, 0, 0.5], ["O", "4h", 0.2007, 0, 0.5], ["O", "4i", 0, 0.3048, 0]], "relaxed_in": "r²SCAN+U (U = 1.4 eV on Ti and 1 eV on V)", "starting_structure": "a calculated one from the Alexandria database"}, "values": {"mean_charges_e": {"Ti": 2.42, "V": 2.26, "O": -1.17}, "mean_basin_volumes_Å3": {"Ti": 6.8, "V": 6.8, "O": 11.8}}, "ground_state": {"method": "r²SCAN+U", "program": "our DFT code", "energy_above_hull_meV_per_atom": 25, "magnetic_order": "antiferromagnetic"}, "notes_on_the_results": {"notes": ["The remaining notes are on the crystal's structure and ground state.", "Another structure of this formula, one from Alexandria in space group C2/m, lies 20 meV per atom below the crystal."]}, "run_times": {"this_property": ["Our DFT code, r²SCAN+U single point with Bader charges (24 atoms, 192 k-points, spin-polarised): 29 s on 16 vCPUs (AMD EPYC)."]}}